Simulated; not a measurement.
{"formula": "Sc8Cu2Au", "space_group": "C2/m", "property": "electric field gradients and quadrupole couplings", "method": {"name": "r²SCAN", "program": "dft", "known_error": "These runs use the DFT code's usual PAW data, as the ground state did."}, "notes": ["The gradients are for atoms at rest. Vzz is the tensor's principal value of largest size. A coupling is the size of eQVzz/h, for the isotope's tabulated quadrupole moment Q (Stone, IAEA, INDC(NDS)-0833, 2021). A site's number counts its element's sites in the structure's order.", "Spin–orbit coupling is left out, which can move the gradients at and beside Au. In our tests it moved some heavy elements' by next to nothing, and Bi's in Bi₂Se₃ by over half.", "The gradients are those of the magnetic state, whose order, uneven filling of the orbitals or slight distortion can give a site a gradient or an asymmetry that the structure's symmetry forbids. Where it makes a site's atoms differ, the largest is given. An NQR line leaves out the hyperfine field of that order, which would split it."], "caution": "Some of these results are doubtful; see the notes after them.", "values": {"sites": {"Sc1": {"Vzz_1e21_V_per_m2": -1.71, "asymmetry": 0.51, "isotope": "45Sc", "quadrupole_coupling_size_MHz": 9.09, "highest_NQR_line_MHz": 1.9}, "Sc2": {"Vzz_1e21_V_per_m2": 2.1, "asymmetry": 0.56, "isotope": "45Sc", "quadrupole_coupling_size_MHz": 11.2, "highest_NQR_line_MHz": 2.31}, "Sc3": {"Vzz_1e21_V_per_m2": 0.9, "asymmetry": 0.13, "isotope": "45Sc", "quadrupole_coupling_size_MHz": 4.8, "highest_NQR_line_MHz": 1.03}, "Sc4": {"Vzz_1e21_V_per_m2": -1.08, "asymmetry": 0.51, "isotope": "45Sc", "quadrupole_coupling_size_MHz": 5.74, "highest_NQR_line_MHz": 1.2}, "Cu": {"Vzz_1e21_V_per_m2": -2.77, "asymmetry": 0.84, "isotope": "63Cu", "quadrupole_coupling_size_MHz": 14.8, "highest_NQR_line_MHz": 8.19}, "Au": {"Vzz_1e21_V_per_m2": 10.0, "asymmetry": 0.5, "Vzz_axis": "along b", "isotope": "197Au", "quadrupole_coupling_size_MHz": 132, "highest_NQR_line_MHz": 68.8}}}, "structure": {"cell": {"a": 17.535, "b": 3.307, "c": 8.21, "beta": 102.87}, "sites": [["Sc", "4i", 0.1194, 0, 0.4788], ["Sc", "4i", 0.1951, 0, 0.8552], ["Sc", "4i", 0.3709, 0, 0.8521], ["Sc", "4i", 0.4657, 0, 0.2704], ["Cu", "4i", 0.2544, 0, 0.374], ["Au", "2a", 0, 0, 0]], "relaxed_in": "r²SCAN", "starting_structure": "a calculated one from the Alexandria database"}, "ground_state": {"method": "r²SCAN", "program": "dft", "energy_above_hull_meV_per_atom": 118, "magnetic_order": "antiferromagnetic", "kind_of_order_is_decided_in_this_method": false}, "notes_on_the_results": {"notes": ["At Au, a coarser mesh of k-points changes the gradient by 6%.", "The gradient at Au is less sure than the known error says. Those of linear gold(I) were 11 to 38% too small, and those of square-planar gold(III) up to 1.9 mm/s off, most of all where the measured one is near zero.", "At Sc1, Sc2, Sc3, Sc4 and Cu, a coarser mesh of k-points may change the gradient by up to a quarter, or by 0.04 × 10²¹ V/m² where it is small.", "Where the asymmetry is near 1, Vzz's sign and axis say little.", "The remaining notes are on the crystal's structure and ground state.", "The magnetic order is undecided, since the lowest states are too close to rank with confidence. DFT often gives a metal weak moments that the real one lacks, so this one's may not be real."]}, "run_times": {"this_property": ["r²SCAN single point with electric field gradients (11 atoms, 900 k-points, spin-polarised): 8.1 min on 16 vCPUs (Intel Xeon).", "r²SCAN single point with electric field gradients on a coarser k-mesh as a check (11 atoms, 400 k-points, spin-polarised): 8.5 min on 16 vCPUs (Intel Xeon).", "Together these used 4.4 vCPU-hours."]}}